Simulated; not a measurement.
{"formula": "ZnBeS2", "space_group": "Pmc2_1", "property": "infrared spectrum", "method": {"name": "r²SCAN, from the harmonic vibrations at Γ and the Born charges", "program": "dft", "known_error": "In our tests of r²SCAN on 200 measured infrared and Raman lines of 41 crystals, half of the frequencies were within 1.6% and nine in ten within 7%, soft ones worst, but no intensity was compared with a measurement."}, "notes": ["By symmetry, the optical modes are 4A2, seen in Raman spectra alone; and 7A1 + 3B1 + 7B2, seen in both Raman and infrared spectra.", "Only a few kinds of bond are examined in naming a mode's motion, so it may also stretch others.", "The lines are at their harmonic, transverse frequencies. Stability away from Γ wasn't calculated. Intensities are areas, averaged over directions and for a mole of the formula as it's written. A relative one has the largest as 100, and is null where symmetry forbids the line. Brackets give the direction of the field that is absorbed. Only the main shares of the kinetic energy are given.", "The remaining notes are on the crystal's structure and ground state.", "The gap in r²SCAN is typically 20 to 30% too narrow, by our tests."], "values": {"infrared_active_lines": 17, "strongest_line_cm-1": 463, "its_intensity_km_per_mol": 506, "total_intensity_km_per_mol": 1763, "highest_polar_longitudinal_frequency_cm-1": 623, "lines": [{"frequency_cm-1": 83, "symmetry": "A2", "relative_intensity": null, "raman_active": true, "kinetic_energy": "Zn 78%, S 22%"}, {"frequency_cm-1": 98, "symmetry": "A1 (∥ c)", "relative_intensity": 0, "raman_active": true, "kinetic_energy": "Zn 67%, S 30%"}, {"frequency_cm-1": 131, "symmetry": "B2 (∥ b)", "relative_intensity": 0, "raman_active": true, "kinetic_energy": "Zn 75%, S 22%"}, {"frequency_cm-1": 145, "symmetry": "A2", "relative_intensity": null, "raman_active": true, "kinetic_energy": "S 82%, Be 18%"}, {"frequency_cm-1": 151, "symmetry": "B1 (∥ a)", "relative_intensity": 3, "raman_active": true, "kinetic_energy": "S 51%, Zn 35%"}, {"frequency_cm-1": 191, "symmetry": "A1 (∥ c)", "relative_intensity": 8, "raman_active": true, "kinetic_energy": "S 50%, Zn 37%"}, {"frequency_cm-1": 235, "symmetry": "B2 (∥ b)", "relative_intensity": 16, "raman_active": true, "kinetic_energy": "S 51%, Zn 44%"}, {"frequency_cm-1": 275, "symmetry": "A1 (∥ c)", "relative_intensity": 5, "raman_active": true, "kinetic_energy": "S 58%, Zn 38%"}, {"frequency_cm-1": 303, "symmetry": "B2 (∥ b)", "relative_intensity": 7, "raman_active": true, "kinetic_energy": "S 72%, Zn 26%"}, {"frequency_cm-1": 303, "symmetry": "A2", "relative_intensity": null, "raman_active": true, "kinetic_energy": "S 78%, Zn 22%"}, {"frequency_cm-1": 311, "symmetry": "B1 (∥ a)", "relative_intensity": 13, "raman_active": true, "kinetic_energy": "S 82%, Zn 18%"}, {"frequency_cm-1": 322, "symmetry": "A1 (∥ c)", "relative_intensity": 3, "raman_active": true, "kinetic_energy": "S 94%"}, {"frequency_cm-1": 334, "symmetry": "B2 (∥ b)", "relative_intensity": 4, "raman_active": true, "kinetic_energy": "S 93%"}, {"frequency_cm-1": 350, "symmetry": "A1 (∥ c)", "relative_intensity": 11, "raman_active": true, "kinetic_energy": "S 92%"}, {"frequency_cm-1": 362, "symmetry": "B2 (∥ b)", "relative_intensity": 1, "raman_active": true, "kinetic_energy": "S 97%"}, {"frequency_cm-1": 463, "symmetry": "B1 (∥ a)", "relative_intensity": 100, "raman_active": true, "kinetic_energy": "Be 79%, S 21%", "motion": "stretches Be–S"}, {"frequency_cm-1": 467, "symmetry": "A2", "relative_intensity": null, "raman_active": true, "kinetic_energy": "Be 82%, S 18%", "motion": "stretches Be–S"}, {"frequency_cm-1": 513, "symmetry": "A1 (∥ c)", "relative_intensity": 43, "raman_active": true, "kinetic_energy": "Be 81%, S 19%", "motion": "stretches Be–S"}, {"frequency_cm-1": 535, "symmetry": "A1 (∥ c)", "relative_intensity": 53, "raman_active": true, "kinetic_energy": "Be 89%", "motion": "stretches Be–S"}, {"frequency_cm-1": 536, "symmetry": "B2 (∥ b)", "relative_intensity": 13, "raman_active": true, "kinetic_energy": "Be 92%", "motion": "stretches Be–S"}, {"frequency_cm-1": 575, "symmetry": "B2 (∥ b)", "relative_intensity": 67, "raman_active": true, "kinetic_energy": "Be 89%", "motion": "stretches Be–S"}]}, "structure": {"cell": {"a": 3.6, "b": 6.298, "c": 5.957}, "sites": [["Zn", "2a", 0, 0.1714, 0], ["Be", "2b", 0.5, 0.34, 0.4966], ["S", "2a", 0, 0.1832, 0.3898], ["S", "2b", 0.5, 0.3544, 0.8529]], "relaxed_in": "r²SCAN", "starting_structure": "a calculated one from the Alexandria database"}, "ground_state": {"method": "r²SCAN", "program": "dft", "energy_above_hull_meV_per_atom": 26, "magnetic_order": "none"}, "notes_on_the_results": {"notes": ["The Born charges, as means over directions and each element's atoms, are 1.91 for Zn, 1.74 for Be and −1.83 for S."]}, "run_times": {"this_property": ["r²SCAN DFPT Γ-point phonons, permittivity and Born charges with their ground state (8 atoms, 72 k-points, further k-points of its own for the field's response): 22 s on 16 vCPUs (Intel Xeon)."]}}